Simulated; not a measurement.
{"formula": "MoIrSi", "space_group": "Pnma", "property": "electric field gradients and quadrupole couplings", "method": {"name": "r²SCAN", "program": "dft", "known_error": "These runs use the DFT code's usual PAW data, as the ground state did."}, "notes": ["The gradients are for atoms at rest. Vzz is the tensor's principal value of largest size. A coupling is the size of eQVzz/h, for the isotope's tabulated quadrupole moment Q (Stone, IAEA, INDC(NDS)-0833, 2021).", "Spin–orbit coupling is left out, which can move the gradients at and beside Ir. In our tests it moved some heavy elements' by next to nothing, and Bi's in Bi₂Se₃ by over half.", "The gradients are those of the magnetic state, whose order, uneven filling of the orbitals or slight distortion can give a site a gradient or an asymmetry that the structure's symmetry forbids. Where it makes a site's atoms differ, the largest is given. An NQR line leaves out the hyperfine field of that order, which would split it.", "The remaining notes are on the crystal's structure and ground state.", "r²SCAN can give a metal moments that are too large, or that the real one lacks, and can choose the wrong order."], "caution": "Some of these results are doubtful; see the notes after them.", "values": {"sites": {"Mo": {"Vzz_1e21_V_per_m2": -5.55, "asymmetry": 0.53, "isotope": "95Mo", "quadrupole_coupling_size_MHz": 2.95, "highest_NQR_line_MHz": 0.844}, "Ir": {"Vzz_1e21_V_per_m2": -1.29, "asymmetry": 0.58, "Vzz_axis": "at 60° to its shortest bond (to Si)", "isotope": "191Ir", "quadrupole_coupling_size_MHz": 25.4, "highest_NQR_line_MHz": 13.4}, "Si": {"Vzz_1e21_V_per_m2": -0.93, "asymmetry": 0.69}}}, "structure": {"cell": {"a": 6.226, "b": 3.848, "c": 7.099}, "sites": [["Mo", "4c", 0.0267, 0.25, 0.1699], ["Ir", "4c", 0.1455, 0.25, 0.5636], ["Si", "4c", 0.262, 0.25, 0.8785]], "relaxed_in": "r²SCAN", "starting_structure": "a calculated one from the Open Quantum Materials Database"}, "ground_state": {"method": "r²SCAN", "program": "dft", "energy_above_hull_meV_per_atom": 0, "magnetic_order": "antiferromagnetic"}, "notes_on_the_results": {"notes": ["By Löwdin's projections in the DFT code, Ir's d orbitals hold 8.03 electrons, and dxy + dx²−y² − (dxz + dyz)/2 − dz² is +0.01, with z along the axis of Vzz. These counts move charge from anions to cations, so they compare only between sites with like neighbours, and to about 0.03 electron. A positive imbalance makes Vzz more positive, but uneven p orbitals, which aren't counted, often outweigh it.", "The gradient at Ir is less sure than the known error says.", "At Mo and Si, a coarser mesh of k-points may change the gradient by up to a quarter, or by 0.04 × 10²¹ V/m² where it is small."]}, "run_times": {"this_property": ["r²SCAN single point with electric field gradients (12 atoms, 1,092 k-points, spin-polarised): 2.3 min on 16 vCPUs (Intel Xeon).", "r²SCAN single point with electric field gradients on a coarser k-mesh as a check (12 atoms, 540 k-points, spin-polarised): 1.9 min on 4 vCPUs (Intel Xeon).", "r²SCAN single point (12 atoms, 540 k-points, spin-polarised): 55 s on 16 vCPUs (AMD EPYC).", "Together these used 58 vCPU-minutes."]}}